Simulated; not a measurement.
{"formula": "Eu3(BO3)2F3", "space_group": "C2/c", "property": "magnetic ground state among collinear orders", "method": {"name": "r²SCAN", "program": "dft", "known_error": "On compounds whose moments are Eu's in our tests, it told rightly whether a magnet has a net moment or is an antiferromagnet in 40 of 65, gave a net moment to 25 of the 51 antiferromagnets, and gave moments to all 6 that have no magnetic order. Its competing phases and elements may have used any of our builds. Put on one zero, their energies agreed within 0.13 meV per atom in nine of ten, but about one magnetic run in fifty ended in another state."}, "notes": ["The moments are spins alone, and a site's is that within a sphere whose radius is about 0.4 of its atom's shortest bond.", "A label such as Eu1 counts that element's sites, in the structure's order.", "r²SCAN puts Eu's filled 4f levels too high, which narrows the gap of a compound of divalent Eu or closes it, and its volume can be 5% too small. It also binds trivalent Eu too weakly, by about 0.6 eV for each Eu atom beyond its usual error, in our test against measurement.", "Beside the open 4f shell of trivalent Ce, Eu or Yb, the gap in r²SCAN usually opens at the 4f levels, and was 4 to 8 times too narrow in our tests on five oxides."], "caution": "Some of these results are doubtful; see the notes after them.", "structure": {"cell": {"a": 12.878, "b": 6.278, "c": 8.272, "beta": 97.67}, "sites": [["Eu", "4e", 0, 0.1048, 0.25], ["Eu", "8f", 0.1744, 0.3941, 0.68], ["B", "8f", 0.1797, 0.0944, 0.0222], ["O", "8f", 0.1507, 0.2264, 0.1408], ["O", "8f", 0.146, 0.1123, 0.859], ["O", "8f", 0.2416, 0.4478, 0.4274], ["F", "4e", 0, 0.4813, 0.25], ["F", "8f", 0.0524, 0.1799, 0.5338]], "relaxed_in": "r²SCAN", "starting_structure": "a calculated one from the Materials Project"}, "values": {"magnetic_order": "ferromagnetic", "kind_of_order_is_decided_in_this_method": true, "net_moment_μB_per_formula_unit": 18.0, "magnetisation_T": 1.27, "site_moments_μB": {"Eu1": 5.97, "Eu2": 5.96, "O1": -0.04, "O2": -0.04, "O3": -0.05}, "list_of_orders": [{"order": "parallel spins", "energy_meV_per_magnetic_atom": 0}, {"order": "spins opposed in half of the Eu2–Eu2 pairs at 3.79 Å, half of the Eu1–Eu2 pairs at 3.95 Å, 1/4 of the Eu1–Eu1 pairs at 4.34 Å, 1/4 of the Eu1–Eu2 pairs at 4.34 Å, 1/4 of the Eu2–Eu2 pairs at 4.34 Å and none at 4.79 Å", "energy_meV_per_magnetic_atom": 3.6}, {"order": "spins opposed in all of the Eu2–Eu2 pairs at 3.79 Å, half of the Eu1–Eu2 pairs at 3.95 Å, none of the Eu1–Eu1 pairs at 4.34 Å, half of the Eu1–Eu2 pairs at 4.34 Å, none of the Eu2–Eu2 pairs at 4.34 Å and all at 4.79 Å", "energy_meV_per_magnetic_atom": 3.8}]}, "ground_state": {"method": "r²SCAN", "program": "dft", "energy_above_hull_meV_per_atom": 31}, "notes_on_the_results": {"notes": ["By their coarse meshes of k-points, the list's energies can be several meV off.", "Its Eu has a moment of about 6 μB, which marks it as trivalent, or nearly so. The real trivalent ion has no moment in its ground state, since its orbital moment, which is left out here, cancels its spin. r²SCAN also puts its one empty majority-spin 4f level at or just above the Fermi level, which closes any real gap or makes it far too narrow.", "The pairs that F bridges at over 140° are Eu–F–Eu at 4.79 Å (144°).", "This is the lowest state found from 19 collinear starts. The list's distances and energies, per Eu, are from rougher runs with fewer k-points, on the structure relaxed from parallel spins. With the two compared states relaxed and with the full k-points, the best other state (spins opposed in all of the Eu2–Eu2 pairs at 3.79 Å, half of Eu1–Eu2 at 3.95 Å, none of Eu1–Eu1 at 4.34 Å, half of Eu1–Eu2 at 4.34 Å, none of Eu2–Eu2 at 4.34 Å and all at 4.79 Å) lies 3.1 meV per Eu higher. The list leaves out further states, from +3.9 up."]}}